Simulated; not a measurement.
{"formula": "TaAu3Po4", "space_group": "P-43m", "property": "orbital make-up of the electronic states", "method": {"name": "r²SCAN+rVV10, with Löwdin's projections of the states", "program": "our DFT code", "known_error": "In our tests on 61 crystals, our DFT code and VASP agreed within 0.05 eV on a centre and 1 point on a share nine times in ten, but another choice of orbitals often changes a share by 10 to 60% of itself, and typically moves a centre by 0.1 eV, or by 0.3 for an early metal's d and 0.7 for a metal's p."}, "notes": ["Our DFT code projects the states on free atoms' orbitals, made orthogonal by Löwdin's method, and our own script averages over energy, so counts and shares are approximate.", "A shell's centre is the mean energy of the middle 80% of its filled states, over all its element's atoms, and its marks are the means around their 10% and 90% points. Its count includes its share of the bonds, so a formally empty shell has one too.", "Energies are from the valence-band top, and states are counted down to −12 eV, or −17 for Ta 5d and Po 6p. A shell may have gaps between its marks, so its centre is a mean and needn't be a level. Weight in a distant band can pull a mark far out, and the centre too.", "The shares of the highest filled and the lowest empty state are means over any states that are degenerate with them. Those within 0.3 eV can differ, since a flatter band nearby can outweigh that state.", "The remaining notes are on the crystal's structure and ground state.", "Nearly all the compounds of Po from which the hull is built are copies of like elements' compounds, so a missing competing phase is likelier than usual.", "The ground state's two gaps alone don't show whether spin–orbit coupling has inverted the bands.", "Without spin–orbit coupling, the gap in r²SCAN+rVV10 of a compound of Pb, Bi or Po can be far wider than the real one, as it is in PbTe and Bi₂Te₃.", "With spin–orbit coupling a gap in r²SCAN+rVV10 is usually too narrow, unless the bands are inverted, so it needn't be nearer the real one than the gap without."], "caution": "Some of these results are doubtful; see the notes after them.", "values": {"filled_shells": {"Ta 5d": {"electrons_per_atom": 4.0, "centre_eV": -2.34, "lower_mark_eV": -6.4, "upper_mark_eV": -0.6}, "Au 5d": {"electrons_per_atom": 9.6, "centre_eV": -4.53, "lower_mark_eV": -5.5, "upper_mark_eV": -2.5}, "Po 6p": {"electrons_per_atom": 4.3, "centre_eV": -3.17, "lower_mark_eV": -5.7, "upper_mark_eV": -0.7}}, "shares_within_0.3_eV_of_the_valence_band_top_percent": {"Po 6p": 51, "Ta 5d": 25, "Au 5d": 19, "the rest": 5}, "shares_within_0.3_eV_of_the_conduction_band_bottom_percent": {"Ta 5d": 31, "Po 6p": 19, "Au 5d": 2, "the rest": 49}, "shares_of_the_highest_filled_state_percent": {"Po 6p": 77, "Au 5d": 18, "the rest": 5}, "shares_of_the_lowest_empty_state_percent": {"Po 6p": 24, "Au 5d": 1, "the rest": 75}}, "structure": {"cell": {"a": 6.311}, "sites": [["Ta", "1a", 0, 0, 0], ["Au", "3d", 0.5, 0, 0], ["Po", "4e", 0.2598, 0.2598, 0.2598]], "relaxed_in": "r²SCAN+rVV10", "starting_structure": "a guess, made by putting other elements into another crystal's structure, with its cell estimated from like compounds, by learned potentials and a fit to DFT's volumes"}, "ground_state": {"method": "r²SCAN+rVV10", "program": "our DFT code", "energy_above_hull_meV_per_atom": 64, "magnetic_order": "none"}, "notes_on_the_results": {"notes": ["The rest of the states lies in shells that aren't named, such as most elements' outer s, or in no orbital, as between the atoms. At the conduction-band bottom it is so large that the named shells are a poor description. Most metals' empty p shells aren't projected on, so their neighbours' counts and shares take in part of that weight.", "These states are calculated without spin–orbit coupling, which would split Au 5d, Po 6p and Ta 5d, and could mix or swap the make-up of the band edges."]}, "run_times": {"this_property": ["Our DFT code, r²SCAN+rVV10 single point with density of states (8 atoms, 5×5×5 k-mesh, 9×9×9 k-mesh for the density of states): 28 s on 16 vCPUs (Intel Xeon)."]}}